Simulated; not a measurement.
{"formula": "Ca2Mo3O8", "space_group": "P-1", "property": "phonon spectrum", "method": {"name": "harmonic phonons by finite displacements in r²SCAN+U", "program": "The DFT code for the forces and phonopy 4.13 for the interpolation, with our own scripts for the force constants and sums", "known_error": "In our tests of r²SCAN on magnetic insulators, mostly with a U, the highest optical frequency at Γ, without any longitudinal shift, was typically 1% from the measured one and at worst 35% (17 crystals), and the entropy, which lacks the spins' part, up to 22% too low (4)."}, "notes": ["The force constants are from frozen waves at 8 distinct wavevectors, on a superlattice that is at least 10 Å across.", "The LO–TO splitting is from Born charges and ε∞ found by perturbation theory with PBEsol+U, on the crystal as relaxed in PBEsol+U, with a U of 4.38 eV on Mo, so the longitudinal modes and the highest frequency are less sure than the rest.", "The optical frequencies at Γ are without the shift of the longitudinal modes.", "The sums over the modes are given whether or not the crystal survives to each temperature, and leave out anharmonicity, thermal expansion and the spins' part.", "The forces are those of its calculated ferrimagnetic order at 0 K.", "An instability between the calculated wavevectors could be missed, as could a weak one to a uniform strain.", "The Debye temperature is that of a Debye spectrum with the same mean frequency, and can lie far from the usual one, which rests on the sound waves.", "The dispersion's lines are in the reciprocal axes of the conventional cell, and run from Γ up to the wave that doubles the primitive cell. A point with * is interpolated, which is least sure for the lowest branches, and can make a real mode imaginary. At ζ = 0 the longitudinal modes have their shift for that direction.", "Wavevectors q are in the reciprocal axes of the conventional cell.", "The remaining notes are on the crystal's structure and ground state.", "The gap in r²SCAN+U may be too narrow, but a U on Mo or W can also open a gap in a crystal that is really a metal.", "r²SCAN+U can choose the wrong magnetic order, or give one to a crystal that really has none.", "With a U, an order of the d orbitals can distort a crystal far more than it really does."], "caution": "Some of these results are doubtful; see the notes after them.", "values": {"has_imaginary_modes": false, "highest_frequency_cm-1": 729, "optical_frequencies_at_gamma_cm-1": [131, 136, 158, 171, 194, 194, 206, 212, 219, 233, 238, 244, 264, 286, 300, 342, 349, 373, 382, 394, 417, 435, 436, 445, 458, 478, 492, 503, 524, 527, 534, 553, 561, 646, 660, 663], "highest_longitudinal_frequency_at_gamma_cm-1": 728, "frequencies_at_zone_boundary_cm-1": {"q = (0, 0, 1/2)": [59, 70, 126, 140, 141, 153, 158, 169, 181, 191, 218, 224, 244, 251, 261, 271, 287, 301, 337, 338, 366, 389, 397, 421, 436, 440, 444, 460, 482, 490, 499, 527, 537, 542, 564, 632, 647, 676, 690], "q = (1/2, 1/2, 1/2)": [76, 114, 121, 121, 144, 155, 161, 162, 182, 195, 206, 219, 233, 243, 262, 280, 286, 293, 306, 332, 386, 390, 404, 412, 417, 453, 477, 477, 491, 497, 510, 519, 550, 556, 588, 596, 647, 659, 682], "q = (1/2, 1/2, 0)": [77, 117, 123, 129, 143, 144, 153, 174, 177, 199, 204, 228, 246, 254, 256, 270, 270, 292, 313, 330, 370, 394, 408, 415, 421, 447, 474, 476, 490, 495, 514, 522, 539, 561, 576, 595, 644, 667, 705], "q = (1/2, 0, 1/2)": [77, 99, 99, 119, 130, 148, 163, 163, 180, 190, 208, 230, 237, 242, 264, 273, 290, 309, 315, 346, 358, 390, 399, 409, 412, 462, 466, 481, 484, 503, 505, 525, 547, 560, 574, 601, 654, 673, 685], "q = (0, 1/2, 0)": [78, 87, 104, 120, 140, 150, 177, 183, 193, 201, 218, 220, 242, 243, 252, 271, 278, 279, 332, 347, 368, 387, 398, 428, 433, 441, 443, 473, 488, 503, 514, 529, 534, 548, 582, 627, 642, 658, 720], "q = (0, 1/2, 1/2)": [78, 83, 99, 122, 142, 151, 169, 182, 203, 205, 213, 224, 227, 243, 252, 269, 281, 286, 331, 339, 366, 391, 395, 424, 439, 440, 444, 475, 491, 491, 515, 524, 530, 575, 576, 620, 645, 661, 687], "q = (1/2, 0, 0)": [91, 96, 98, 117, 124, 146, 153, 169, 181, 204, 224, 224, 241, 247, 257, 269, 287, 296, 331, 342, 371, 392, 393, 416, 416, 465, 466, 476, 496, 501, 510, 519, 525, 532, 597, 616, 652, 665, 668]}, "dispersion_cm-1": {"(ζ, 0, 0)": {"ζ = 0": [0, 0, 0, 131, 136, 161, 171, 194, 194, 206, 212, 230, 233, 244, 251, 273, 286, 303, 342, 368, 373, 382, 396, 426, 435, 443, 445, 478, 478, 492, 520, 524, 534, 552, 561, 646, 652, 660, 674], "ζ = 1/4*": [49, 56, 96, 120, 140, 148, 156, 174, 188, 205, 218, 227, 235, 248, 252, 274, 287, 298, 336, 356, 372, 383, 402, 414, 422, 456, 463, 470, 484, 496, 514, 523, 530, 547, 577, 637, 651, 666, 670], "ζ = 1/2": [91, 96, 98, 117, 124, 146, 153, 169, 181, 204, 224, 224, 241, 247, 257, 269, 287, 296, 331, 342, 371, 392, 393, 416, 416, 465, 466, 476, 496, 501, 510, 519, 525, 532, 597, 616, 652, 665, 668]}, "(0, ζ, 0)": {"ζ = 0": [0, 0, 0, 131, 136, 158, 171, 194, 194, 206, 212, 224, 233, 241, 244, 266, 286, 317, 342, 349, 373, 382, 401, 423, 435, 445, 454, 478, 483, 501, 520, 524, 534, 536, 561, 615, 646, 660, 720], "ζ = 1/4*": [45, 49, 95, 125, 145, 155, 157, 182, 198, 204, 212, 220, 232, 249, 258, 268, 278, 312, 326, 347, 373, 380, 402, 425, 436, 437, 451, 475, 487, 501, 518, 527, 534, 542, 572, 622, 644, 659, 721], "ζ = 1/2": [78, 87, 104, 120, 140, 150, 177, 183, 193, 201, 218, 220, 242, 243, 252, 271, 278, 279, 332, 347, 368, 387, 398, 428, 433, 441, 443, 473, 488, 503, 514, 529, 534, 548, 582, 627, 642, 658, 720]}, "(0, 0, ζ)": {"ζ = 0": [0, 0, 0, 132, 136, 160, 171, 194, 195, 206, 212, 230, 233, 242, 244, 286, 295, 328, 342, 349, 373, 382, 394, 417, 435, 436, 445, 459, 478, 497, 511, 524, 534, 534, 561, 624, 646, 660, 689], "ζ = 1/4*": [34, 48, 90, 134, 147, 155, 163, 177, 184, 200, 213, 230, 234, 251, 252, 278, 297, 311, 340, 342, 370, 391, 392, 419, 436, 438, 445, 458, 479, 496, 505, 522, 532, 546, 561, 627, 647, 668, 690], "ζ = 1/2": [59, 70, 126, 140, 141, 153, 158, 169, 181, 191, 218, 224, 244, 251, 261, 271, 287, 301, 337, 338, 366, 389, 397, 421, 436, 440, 444, 460, 482, 490, 499, 527, 537, 542, 564, 632, 647, 676, 690]}}, "density_of_states": {"bin_width_cm-1": 40, "percent_of_modes": [0, 2, 5, 9, 8, 8, 9, 5, 4, 7, 7, 7, 8, 7, 3, 2, 6, 2, 0]}, "mean_frequency_cm-1": 353, "mean_frequency_by_element_cm-1": {"Ca": 216, "Mo": 230, "O": 434}, "debye_temperature_of_the_mean_frequency_K": 678, "widest_gap_cm-1": 0, "zero_point_energy_meV_per_atom": 65.7, "vibrational_free_energy_meV_per_atom": {"50 K": 66, "100 K": 64, "200 K": 56, "298 K": 40, "600 K": -44, "1000 K": -211}, "vibrational_entropy_J_per_K_mol_atoms": {"50 K": 1.0, "100 K": 4.2, "200 K": 11.8, "298 K": 18.7, "600 K": 33.8, "1000 K": 46.0}, "isochoric_heat_capacity_J_per_K_mol_atoms": {"50 K": 2.4, "100 K": 7.3, "200 K": 15.1, "298 K": 19.2, "600 K": 23.2, "1000 K": 24.3}, "isochoric_specific_heat_at_298_K_J_per_g_K": 0.504, "mean_on_site_force_constant_N_per_m": {"Ca": 123, "Mo": 422, "O": 199}, "rms_displacement_along_one_axis_at_298_K_Å": {"Ca": 0.082, "Mo": 0.069, "O": 0.084}, "rms_displacement_along_one_axis_at_0_K_Å": {"Ca": 0.047, "Mo": 0.033, "O": 0.055}, "rms_displacement_by_axis_at_298_K_Å": {"Ca": {"a": 0.086, "b": 0.082, "c": 0.08}, "Mo": {"a": 0.068, "b": 0.067, "c": 0.07}, "O": {"a": 0.085, "b": 0.082, "c": 0.085}}}, "structure": {"cell": {"a": 5.213, "b": 6.393, "c": 6.441, "alpha": 119.61, "beta": 107.75, "gamma": 90.31}, "sites": [["Ca", "2i", 0.1584, 0.7231, 0.4442], ["Mo", "1a", 0, 0, 0], ["Mo", "2i", 0.4926, 0.2627, 0.0075], ["O", "2i", 0.0988, 0.1048, 0.7779], ["O", "2i", 0.0991, 0.6765, 0.7897], ["O", "2i", 0.424, 0.0933, 0.2051], ["O", "2i", 0.438, 0.5913, 0.202]], "relaxed_in": "r²SCAN+U (U = 2.7 eV on Mo)", "starting_structure": "a calculated one from the Alexandria database"}, "ground_state": {"method": "r²SCAN+U", "program": "dft", "energy_above_hull_meV_per_atom": 46, "magnetic_order": "ferrimagnetic"}, "notes_on_the_results": {"notes": ["The zone's boundary is listed only where a wave doubles the cell. The softest mode there has 73% of its kinetic energy on Mo and 26% on O, and moves the atoms mostly along b.", "The spectrum has no gap wider than 6 cm⁻¹.", "Its d or f orbitals are ordered, and how its modes split depends on which of their states the search found.", "The remaining notes are on the crystal's structure and ground state.", "The crystal's relaxation began in space group C2/m with 13 atoms in the primitive cell, and didn't keep that symmetry.", "Learned potentials relaxed some other structures of this formula and put them higher, and DFT didn't calculate them, so one may still be lower.", "Against the structure on which the magnetic orders were first compared, the lowest one's relaxation strains the crystal by up to 1.7%.", "A U works against bonds between atoms of Mo or W, and favours moments in their place. In this crystal, atoms of Mo or W have moments, and their polyhedra share edges or faces. Not all such neighbours really bond. But if these do, their moments, their couplings and the gap may be false, and a form with shorter bonds may be more stable. An oxide may also seem much more stable than it is: of 36 with such moments, the U lowered the energy above the hull in 28, and by over 100 meV per atom in 11."]}, "run_times": {"this_property": ["r²SCAN+U single point, 190 runs (spin-polarised): from 14 s (13 atoms, 192 k-points) to 91 s (26 atoms, 96 k-points) on 16 vCPUs, summing to 2.2 h.", "PBEsol+U single point, 4 runs (13 atoms, spin-polarised): from 6 s (36 k-points, light settings) to 13 s (64 k-points) on 4 vCPUs (AMD EPYC), summing to 35 s.", "PBEsol+U search for the lowest filling of the orbitals, 2 runs (13 atoms, 3×3×3 k-mesh, spin-polarised, light settings): 6 to 46 s each on 4 vCPUs (AMD EPYC).", "PBEsol+U relaxation, 2 runs (13 atoms, spin-polarised): 10 s (216 k-points, 2 steps) and 27 s (64 k-points, 10 steps) on 16 vCPUs.", "PBEsol+U single point with band energies, 3 runs (13 atoms, 216 k-points, spin-polarised): from 8 s (bands at 36 k-points) to 16 s (bands at 15 k-points) on 16 vCPUs, summing to 39 s.", "PBEsol+U DFPT permittivity and Born charges with their ground state (13 atoms, 96 k-points, further k-points of its own for the field's response, spin-polarised): 2.1 min on 16 vCPUs (Intel Xeon).", "phonopy, phonon spectrum and thermal properties from given force constants (13 atoms): 21 s on 4 vCPUs (Intel Xeon).", "phonopy, phonon density of states from given force constants (13 atoms): 9 s on 4 vCPUs (Intel Xeon).", "phonopy, phonon dispersion from given force constants (13 atoms): 2 s on 4 vCPUs (Intel Xeon).", "Together these used 36 vCPU-hours."]}}